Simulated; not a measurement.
{"formula": "Ba3Sr3Pd4", "space_group": "Amm2", "property": "optical response and colour of a metal", "method": {"name": "r²SCAN", "program": "dft", "known_error": "In our tests on 21 metals, its reflectance near 633 nm missed the measured one by 4 percentage points in the median, but by 19 to 28 in copper, TiN and AuAl₂, and in an earlier test by 38 in VN."}, "notes": ["The spectrum is that of independent particles, without local fields or spin–orbit coupling. The free electrons' damping isn't calculated, but taken as 0.1 eV. The transitions between bands are smeared by 0.1 eV, and their lifetimes, which would smooth peaks and dips, are left out.", "A reflectance is a flat surface's at normal incidence, and the colour is that of its mirror reflection in daylight. They and ε are means over polarisations. The film is free-standing and has that mean ε, and the sunlight is AM1.5G. The sphere is far smaller than the wavelength, and a value for a range is a mean over photon energy. The dip is the lowest clear local minimum from 390 to 750 nm, and its place is only rough."], "caution": "Some of these results are doubtful; see the notes after them.", "structure": {"cell": {"a": 4.636, "b": 11.828, "c": 11.82}, "sites": [["Ba", "2a", 0, 0, 0], ["Ba", "4d", 0, 0.1616, 0.3423], ["Sr", "2a", 0, 0, 0.6776], ["Sr", "4e", 0.5, 0.2473, 0.5932], ["Pd", "2b", 0.5, 0, 0.2218], ["Pd", "2b", 0.5, 0, 0.4711], ["Pd", "4e", 0.5, 0.1204, 0.8368]], "relaxed_in": "r²SCAN", "starting_structure": "a calculated one from the Alexandria database"}, "values": {"unscreened_plasma_energy_of_free_electrons_eV": null, "polarisation_of_plasmon_and_onset": "none, as they are those of the mean ε", "lowest_plasmon_eV": null, "interband_onset_eV": null, "reflectance_percent": {"450 nm": 43, "550 nm": 50, "633 nm": 46, "650 nm": 46}, "permittivity_at_633_nm": {"ε1": 1.8, "ε2": 14}, "dip_in_reflectance": {"wavelength_nm": 670, "reflectance_percent": 45}, "interband_ε2": {"0.5 eV": 41, "0.75 eV": 29, "1 eV": 25, "1.25 eV": 23, "1.5 eV": 17, "2 eV": 14, "3 eV": 8.0, "5 eV": 3.0}, "colour_CIELAB": {"L*": 76, "a*": -6, "b*": 5, "C*": 8}, "sunlight_absorbed_by_an_opaque_piece_percent": 50, "daylight_through_a_10_nm_film_percent": 32, "width_of_hyperbolic_range_eV": 0.0, "absorption_of_a_small_sphere_in_water_um2_per_um3": {"400 to 700 nm": 23, "700 to 1350 nm": 7.4}, "mean_interband_ε2_from_800_to_2500_nm": 26}, "ground_state": {"method": "r²SCAN", "program": "dft", "energy_above_hull_meV_per_atom": 46, "magnetic_order": "none"}, "notes_on_the_results": {"notes": ["In this method it is a semimetal, whose few free carriers depend on how the Fermi level is smeared. Their plasma energy comes out about 1.5 eV (1.5 along a, 1.4 along b and 1.5 along c), which is too rough to count as a value, and the plasmon gets none either.", "The mean ε₂ of the transitions between bands is already over 1 at 0.3 eV, the lowest energy that is looked at, so no onset is given.", "At 633 nm, by axis, ε is 5.2 + 12i along a, 0.34 + 15i along b and −0.14 + 14i along c. Depending on the polarisation, it reflects 40% along a, 49% along b and 48% along c, a contrast of 9 points.", "The absorption of a small sphere of it in water has no strong, clear peak between 0.5 and 5 eV, but rises to 141 μm² per μm³ by 5 eV. The sphere's plasmon needs ε₁ near −3.5 and a small ε₂.", "From 1.24 eV to 1.98 eV, ε₁ is negative for one polarisation and positive for another, and that is the widest of several such stretches. But to count as hyperbolic it has to be larger in size than ε₂ in both, and no such range is 0.05 eV wide. Within that stretch it comes nearest at 1.64 eV, where ε is 1.2 + 11i along a, −0.26 + 18i along b and −1.1 + 18i along c."]}, "run_times": {"this_property": ["r²SCAN single point with independent-particle optics (10 atoms, 180 k-points, 45-point k-mesh for the optics, 204 bands, k·p interpolation between the k-points): 2.5 min on 4 vCPUs (AMD EPYC)."]}}